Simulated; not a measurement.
{"formula": "HfO2", "space_group": "P2_1/c", "property": "point defect", "of": {"defect": "interstitial Si"}, "method": {"name": "r²SCAN supercell at one k-point, searched from several starting structures in PBEsol, relaxed in VASP, given its energies by single points in our DFT code, corrected for its size, and set against HSE06's band edges, with VASP's changes of energy in a larger supercell of 144 atoms", "program": "VASP 6.6.1 for the supercells' structures, with our DFT code for their energies, our DFT code for the band edges and the permittivity, and pydefect 0.10.1 for the correction", "known_error": "This sort of defect wasn't checked systematically, but donors' levels deeper than 0.1 eV were 0.4 eV from measured ones on average, and anion vacancies' 0.6 eV; formation energies were 0.5 eV off for Schottky and Frenkel pairs, nearly all in halides, and a like calculation of neutral oxygen vacancies was 0.8 eV off; those tests had no larger supercell. All those tests but the oxygen vacancies' had VASP's energies for the supercells, and not our DFT code's. The cells weren't relaxed again in our DFT code, which would usually change the energies only slightly."}, "notes": ["Charges from +4 to 0 were calculated, in a supercell of 72 atoms whose images lie 9.5 Å apart. There, at one mean-value k-point, away from Γ, VASP relaxed 34 defect structures with PBEsol, and then, with r²SCAN, the best at each charge that the defect held. A relaxation stops, often at its first step in the second functional, once it is predicted to gain under 4 meV more in the first or 8 meV in the second, and that gain is counted. One that runs out of steps may have up to 50 meV left. The size correction (after Kumagai and Oba) uses a static permittivity of 15 to 20 by axis.", "The remaining notes are on the crystal's structure and ground state.", "The gap in r²SCAN is typically 20 to 30% too narrow, by our tests."], "caution": "Some of these results are doubtful; see the notes after them.", "values": {"host_band_gap_eV": 5.69, "stable_charges": null, "transition_levels": [{"charges": "+4/+2", "above_valence_band_eV": 3.31, "below_conduction_band_eV": 2.37}, {"charges": "+2/0", "above_valence_band_eV": null, "below_conduction_band_eV": null}], "formation_energy_with_fermi_level_at_valence_band_top_eV": {"+4": -9.96, "+3": -6.01, "+2": -3.33, "+1": null, "0": 5.79}, "formation_energy_with_fermi_level_in_mid_gap_eV": 1.41, "growth_for_these_energies": {"favours_the_defect": "most", "chemical_potentials_from_elements_at_0_K_eV": {"Si": 0.0}, "in_equilibrium_with": ["elemental Si"]}}, "structure": {"cell": {"a": 5.115, "b": 5.181, "c": 5.296, "beta": 99.48}, "sites": [["Hf", "4e", 0.2238, 0.0419, 0.2918], ["O", "4e", 0.0519, 0.7424, 0.5216], ["O", "4e", 0.4302, 0.1667, 0.6556]], "relaxed_in": "r²SCAN", "starting_structure": "a measured one from the Crystallography Open Database"}, "ground_state": {"method": "r²SCAN", "program": "our DFT code", "energy_above_hull_meV_per_atom": 0, "magnetic_order": "none"}, "notes_on_the_results": {"notes": ["Aligned by the mean electrostatic potential, HSE06's valence-band top lies 0.69 eV below r²SCAN's, and its conduction-band bottom 0.45 eV above r²SCAN's, whose gap is 4.55 eV with the supercell's settings. These values leave out spin–orbit coupling, which hardly changes the ground state's gap. Unless it is said below, a deep level stays put while those edges move, so its depth changes by that edge's shift.", "The formation energies and levels are from single points in our DFT code with r²SCAN, at the same k-point, on the structures that VASP relaxed: the perfect cell's and the defect's at charges of +4, +3, +2, +1 and 0. The elements' energies are our DFT code's too, as the chemical potentials are. The structures, the spins, the orbitals that decide which states count and the changes in the larger supercell are VASP's. So are r²SCAN's own gap and band edges above.", "With r²SCAN, VASP also relaxed the states that are stable or nearly so in a larger supercell, of 144 atoms whose images lie 12.4 Å apart, and corrected them likewise. That changed their energies by −0.10 eV at +4, −0.07 eV at +3, −0.16 eV at +2, +0.01 eV at +1 and +0.03 eV at 0. The results include those changes, while the structures and any other state's energy are the first cell's. A still larger cell might move the formation energy by up to as much again, either way.", "The level (+4/+2) takes more than one electron at once (negative U), and there the charge +3 lies 0.64 eV higher. A charge between +2 and 0 may be stable too.", "At a charge of +2, it has 3 O at 1.68 to 1.72 Å, and one Hf atom has moved 1.6 Å away from it. At a charge of +4, it has 5 O at 1.71 to 1.78 Å. At a charge of 0, it has 2 O at 1.81 to 1.84 Å.", "No run was made at a negative charge, since the search stops where PBEsol shows no level of the defect's own for more electrons, so such a state isn't ruled out.", "With the Fermi level near enough to the valence-band top its energy is below zero, so it would form until it had pushed the Fermi level back.", "The size correction reaches 2.6 eV in the first supercell, so the energy at a charge of +4 and +3 is less sure. Only its likeliest places were calculated, so a lower one may have been missed. Only the nearest neighbours are listed, so longer bonds may be left out. HSE06 often makes so wide a gap too narrow, by a few tenths of an eV or, in the widest, by over 2 eV, so levels may lie further from one edge or both than is given, and one just inside the true gap may be missed. The edges' error also passes into the formation energies of charged states, and of those with a shallow or localised carrier.", "The functionals r²SCAN and HSE06 agree that this defect can turn positive (a donor level), and that it is stable at a charge of +4, +2 and 0. A level counts here however deep it is, and needn't dope the crystal. Further charges may be stable in each. Of the levels that can be compared, (+2/0) differs most: r²SCAN and HSE06 put it 80% and 82% of the way up their gaps, and differ by 2% of the gap. These results aren't independent: the hybrid starts from r²SCAN's structures and spins and tries no other charge, and r²SCAN takes HSE06's band edges. The defect wasn't calculated in DD-RSH-CAM. The programs differ too, since r²SCAN's energies are our DFT code's and a hybrid's are VASP's, which can account for part of any disagreement. In r²SCAN, the two programs put this defect's levels up to 0.13 eV apart, or 2.3% of the gap.", "At some charges this defect may be lower with a carrier that traps itself beside it, since such a trap wasn't sought at every charge. So the values that this is likeliest to change aren't given, and the others are for the structures that were found."]}, "run_times": {"this_property": ["Our DFT code, r²SCAN single point, 7 runs: from 15 s (12 atoms, 72 k-points) to 44 s (73 atoms, 1 k-point, spin-polarised, charged cell) on 4 vCPUs (Intel Xeon), summing to 3.3 min.", "Our DFT code, HSE06 single point with band energies (12 atoms, 40 k-points, bands at 5 k-points): 63 s on 16 vCPUs (Intel Xeon).", "Our DFT code, r²SCAN single point with band energies (12 atoms, 126 k-points, bands at 4 k-points): 15 s on 4 vCPUs (Intel Xeon).", "Our DFT code, r²SCAN DFPT Γ-point phonons, permittivity and Born charges with their ground state (12 atoms, 72 k-points, further k-points of its own for the field's response): 29 s on 16 vCPUs (Intel Xeon).", "pydefect, finite-size charge corrections, 33 runs: 2 to 3 s each on 4 vCPUs, summing to 70 s.", "Its runs, timed or not, include those on the perfect crystal, and any on an element, but not those behind its hull of competing phases."]}}